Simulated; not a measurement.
{"formula": "Sr2Mg4Sn3Bi", "space_group": "P-4m2", "property": "Mössbauer parameters", "of": {"nucleus": "119Sn"}, "method": {"name": "r²SCAN", "program": "dft", "known_error": "In our tests its isomer shifts missed 27 measured ones by 0.12 mm/s on average, and its splittings were typically a quarter off, and too large for tin(II)."}, "notes": ["The parameters are for atoms at rest. Velocities are for the γ ray of 23.87 keV. The splitting has the sign of eQVzz, for the excited level's tabulated quadrupole moment Q of −132 mb (Stone, IAEA, INDC(NDS)-0833, 2021). A site's number counts its element's sites in the structure's order.", "The isomer shift is against CaSnO₃ or SnO₂, from the density at the nucleus by a straight line that is fitted to the measured shifts of 27 sites. How well it ranks similar crystals hasn't been tested.", "Spin–orbit coupling is left out, which can move the gradients at and beside Sn and Bi. In our tests it moved some heavy elements' by next to nothing, and Bi's in Bi₂Se₃ by over half."], "values": {"sites": {"Sn1": {"isomer_shift_mm_per_s": 2.33, "quadrupole_splitting_mm_per_s": 1.85, "Vzz_1e21_V_per_m2": -22.3, "asymmetry": 0, "Vzz_axis": "along c"}, "Sn2": {"isomer_shift_mm_per_s": 1.77, "quadrupole_splitting_mm_per_s": -0.03, "Vzz_1e21_V_per_m2": 0.29, "asymmetry": 0.8, "Vzz_axis": "along c (towards a neighbouring Mg)"}}, "mean_isomer_shift_mm_per_s": 1.96}, "structure": {"cell": {"a": 4.905, "c": 11.948}, "sites": [["Sr", "2g", 0, 0.5, 0.2508], ["Mg", "1a", 0, 0, 0], ["Mg", "1b", 0.5, 0.5, 0], ["Mg", "2g", 0, 0.5, 0.6349], ["Sn", "1c", 0.5, 0.5, 0.5], ["Sn", "2g", 0, 0.5, 0.8642], ["Bi", "1d", 0, 0, 0.5]], "relaxed_in": "r²SCAN", "starting_structure": "a calculated one from the Alexandria database"}, "ground_state": {"method": "r²SCAN", "program": "dft", "energy_above_hull_meV_per_atom": 75, "magnetic_order": "none"}, "notes_on_the_results": {"notes": ["By Löwdin's projections, Sn1's valence shell holds 1.67 s and 3.37 p electrons, of which the p orbital along the axis of Vzz holds 1.39 electrons, and the two across it 0.99 each on average; Sn2's valence shell holds 1.55 s and 4.15 p electrons, of which the p orbital along the axis of Vzz holds 1.38 electrons, and the two across it 1.38 each on average. These counts move charge from anions to cations, so they compare only between sites with like neighbours, and to about 0.03 electron. In our tests such counts followed large changes of a gradient, but not always those of about 10%. In a few test crystals an s electron was worth about +3.6 mm/s of shift, and a p electron −0.4."]}, "run_times": {"this_property": ["r²SCAN single point with electric field gradients, 2 runs (10 atoms): 13 s (648 k-points) and 19 s (1,440 k-points) on 16 vCPUs (AMD EPYC).", "r²SCAN single point (10 atoms, 294 k-points): 38 s on 4 vCPUs (AMD EPYC).", "Together these used 11 vCPU-minutes."]}}